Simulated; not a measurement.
{"formula": "PbAs2O6", "space_group": "P-31m", "property": "doping limits", "method": {"name": "r²SCAN supercells of the charged native defects, at one k-point, corrected for their size, and set against HSE06's band edges", "program": "VASP 6.6.1, with our DFT code for the band edges and the permittivity, and pydefect 0.10.1 for the correction", "known_error": "Where two crystals' limits differed by 0.75 eV or more, the one with the lower value had reached the higher measured carrier density in 26 of 26 p-type pairs, mostly against three oxides, and 36 of 47 n-type ones, and in wide gaps the limits can be too hopeful by 0.7 eV or more."}, "notes": ["The limits are from vacancies of Pb, As and O; interstitial Pb, As and O; the antisites O on Pb, O on As, Pb on O, As on O and As on Pb. Net charges are in brackets, with any spin. With its electrons paired, each is taken at its usual charges, or, if it has none, at growing charges of both signs, up to one that is too great for it, and beyond 4 only as far as its ions' full charges lead. Unpaired electrons are tried where one of those states has a level for them. A listed state needn't be the defect's stable one anywhere in the gap, and at a high charge may include carriers that the host traps beside it. The supercell has 72 atoms, and its images lie 9.8 Å apart. There, at one mean-value k-point, away from Γ, VASP relaxed 87 defect structures with PBEsol, and then, with r²SCAN, each defect's best at each charge that it held. A relaxation stops, often at its first step in the second functional, once it is predicted to gain under 4 meV more in the first or 8 meV in the second, and that gain is counted. One that runs out of steps may have up to 50 meV left. The size correction (after Kumagai and Oba) uses a static permittivity of 15 to 26 by axis.", "A limit is the Fermi level at which the first of these native defects costs nothing, and says nothing of whether a dopant dissolves or is shallow.", "The remaining notes are on the crystal's structure and ground state.", "The gap in r²SCAN is typically 20 to 30% too narrow, by our tests.", "With spin–orbit coupling a gap in r²SCAN is usually too narrow, so it needn't be nearer the real one than the gap without."], "caution": "Some of these results are doubtful; see the notes after them.", "values": {"host_band_gap_eV": 3.86, "p_type_limit_above_valence_band_eV": 0.61, "n_type_limit_below_conduction_band_eV": 1.03, "growth_for_these_limits": "the best for each doping"}, "structure": {"cell": {"a": 4.889, "c": 5.528}, "sites": [["Pb", "1a", 0, 0, 0], ["As", "2d", "1/3", "2/3", 0.5], ["O", "6k", 0.3841, 0, 0.3127]], "relaxed_in": "r²SCAN", "starting_structure": "a calculated one from the Materials Project"}, "ground_state": {"method": "r²SCAN", "program": "our DFT code", "energy_above_hull_meV_per_atom": 0, "magnetic_order": "none"}, "notes_on_the_results": {"notes": ["Aligned by the mean electrostatic potential, HSE06's valence-band top lies 0.49 eV below r²SCAN's, and its conduction-band bottom 0.39 eV above r²SCAN's, whose gap is 2.99 eV with the supercell's settings. These values leave out spin–orbit coupling, which narrows the ground state's gap by 0.17 eV. The chemical potentials are bounded by the crystal's competing phases, calculated in our DFT code with r²SCAN at 0 K, and by O₂ at 1000 K and 1 bar, with free energies from CODATA and the NIST-JANAF tables. Any lower form of its own formula is ignored.", "p-type limit: 0.61 eV, counted from the valence-band top into the gap. With the Fermi level there, the O vacancy (2+) costs nothing. This is in the growth that favours p-type doping most, with chemical potentials, counted from the elements at 0 K, of −2.91 eV for Pb, −1.51 eV for As and −1.10 eV for O, in equilibrium with O₂ gas at 1000 K and 1 bar and solid As₂O₃ from the Materials Project.", "In that growth, with the Fermi level at the valence-band top, the formation energies, in the order in which the donors would pin it, are −1.22 eV for the O vacancy (2+), −0.44 eV for As on Pb (+), −0.21 eV for interstitial As (5+), 0.21 eV for As on O (5+), 0.47 eV for interstitial As (4+, spin 1/2), 0.80 eV for Pb on O (4+), 0.79 eV for interstitial As (3+), 1.16 eV for As on O (4+, spin 1/2), 1.17 eV for As on O (3+), 1.83 eV for interstitial Pb (4+), 1.94 eV for interstitial Pb (3+, spin 1/2), 1.38 eV for interstitial Pb (2+), 2.29 eV for Pb on O (3+, spin 1/2), 0.99 eV for the O vacancy (+, spin 1/2), 1.98 eV for interstitial As (2+, spin 1/2), 3.22 eV for Pb on O (2+), 3.61 eV for As on O (2+, spin 1/2), 5.49 eV for O on Pb (2+, spin 2), 10.02 eV for O on As (3+), 4.33 eV for interstitial Pb (+, spin 1/2), 4.79 eV for As on O (+), 10.56 eV for O on As (2+, spin 1/2), 5.75 eV for Pb on O (+, spin 1/2) and 10.85 eV for O on As (+, spin 1). Where a defect costs more at a greater charge, by these energies it never takes that charge with the Fermi level in the gap. Around the O vacancy (2+), its 2 nearest As (at first 1.84 Å away) move about 0.25 Å outwards.", "n-type limit: 1.03 eV, counted from the conduction-band bottom into the gap. With the Fermi level there, the Pb vacancy (2−) costs nothing. This is in the growth that favours n-type doping most, with chemical potentials, counted from the elements at 0 K, of −1.65 eV for Pb, −0.88 eV for As and −1.52 eV for O, in equilibrium with solid Pb₃(AsO₄)₂ from the Materials Project and solid As₂O₃ from the Materials Project.", "In that growth, with the Fermi level at the conduction-band bottom, the formation energies, in the order in which the acceptors would pin it, are −2.05 eV for the Pb vacancy (2−), −3.42 eV for the As vacancy (5−), −1.38 eV for the As vacancy (4−, spin 1/2), −0.89 eV for O on Pb (4−), −0.93 eV for O on As (5−), −0.42 eV for O on Pb (3−, spin 1/2), 0.00 eV for interstitial O (2−), 0.84 eV for O on As (4−, spin 1/2), 2.56 eV for As on O (3−), 3.14 eV for O on As (3−), 2.64 eV for O on Pb (2−), 2.99 eV for As on O (2−, spin 1/2), 1.56 eV for interstitial O (−, spin 1/2), 4.51 eV for Pb on O (2−), 5.41 eV for O on As (2−, spin 1/2), 2.93 eV for As on O (−), 3.62 eV for O on Pb (−, spin 1/2), 4.28 eV for Pb on O (−, spin 1/2) and 8.45 eV for O on As (−). Where a defect costs more at a greater charge, by these energies it never takes that charge with the Fermi level in the gap. For O on As (7−) and Pb on O (4−) there is only a rough estimate from PBEsol, by which each would pin the Fermi level later. Around the Pb vacancy (2−), its 6 nearest O (at first 2.55 Å away) move by under 0.05 Å on average.", "HSE06 often falls short in a gap this wide. DD-RSH-CAM, a hybrid whose exact exchange follows the crystal's screening in r²SCAN, puts the band edges 5.0 eV apart, by our DFT code and without spin–orbit coupling. In oxides that is often 0.5 eV or more too wide. With its edges in place of HSE06's, the same defects would give a p-type limit of 1.26 eV and an n-type limit of 1.47 eV. In our tests on four oxides and nitrides, published n-type limits lay within about 0.2 eV of DD-RSH-CAM's, and three p-type ones between the two hybrids'.", "O on Pb (+), O on As (4+), As on O (7+), As on O (6+), As on Pb (3+) and As on Pb (2+) are left out, since each doesn't hold that charge here, and takes electrons from the valence band or from distant atoms. Whether a defect holds a charge was tested only in PBEsol or r²SCAN, so a state that is left out might be held with the Fermi level between r²SCAN's band edge and HSE06's. A hole or an electron in a wide orbital that is made of a band's own states is taken to move with that band's edge from r²SCAN to HSE06. The formation energies above include that change, which is 0.49 eV for interstitial Pb (3+, spin 1/2), 0.49 eV for O on Pb (2+, spin 2), 0.49 eV for O on As (+, spin 1) and 0.49 eV for O on As (2+, spin 1/2)."]}, "run_times": {"this_property": ["Our DFT code, r²SCAN single point (9 atoms, 81 k-points): 6 s on 4 vCPUs (Intel Xeon).", "Our DFT code, HSE06 single point with band energies (9 atoms, 4×4×4 k-mesh, bands at 1 k-point): 9 s on 16 vCPUs (Intel Xeon).", "Our DFT code, r²SCAN single point with band energies (9 atoms, 6×6×6 k-mesh, bands at 4 k-points): 6 s on 4 vCPUs (Intel Xeon).", "Our DFT code, r²SCAN DFPT Γ-point phonons, permittivity and Born charges with their ground state (9 atoms, 81 k-points, further k-points of its own for the field's response): 8 s on 16 vCPUs (AMD EPYC).", "pydefect, finite-size charge corrections, 132 runs: 1 to 6 s each on 4 vCPUs, summing to 7.1 min.", "Our DFT code, r²SCAN DFPT permittivity and Born charges with their ground state (9 atoms, 81 k-points, further k-points of its own for the field's response): 19 s on 4 vCPUs (AMD EPYC).", "Our DFT code, RPA@r²SCAN dielectric matrix at one q-point with its ground state (9 atoms, 2×2×2 k-mesh, 1,027 empty bands, 150 eV screening cutoff): 12 s on 16 vCPUs (Intel Xeon).", "Our DFT code, DD-RSH-CAM single point (9 atoms, 4×4×4 k-mesh): 21 s on 16 vCPUs (Intel Xeon).", "Our DFT code, DD-RSH-CAM's screened stand-in single point with band energies (9 atoms, 4×4×4 k-mesh, bands at 1 k-point): 21 s on 16 vCPUs (Intel Xeon).", "Its runs, timed or not, include those on the perfect crystal, and any on an element, but not those behind its hull of competing phases."]}}